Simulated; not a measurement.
{"material": "amorphous Al₅₈Si₄₂ oxynitride with 18% N", "nominal_atomic_percent": {"Al": 22.58, "N": 10.99, "O": 50.08, "Si": 16.35}, "how_its_cells_were_made": "The learned potential PET-MAD-S 1.6 cooled 6 melts of about 101 atoms (starting temperature 3500 to 4200 K) at 78 to 92 K/ps, with its pressure corrected to DFT's, to 45% of their starting temperature, and then to 300 K in a few ps. VASP, in r²SCAN+rVV10 without spin, then relaxed each glass's atoms and volume at 0 K. Springs kept the hot anions from pairing. So fast a quench leaves more disorder than a real glass has, and the composition may really crystallise or unmix.", "cell": "Number 3 of 6. One cell's values scatter about the glass's.", "atoms_in_the_cell": {"Al": 23, "N": 11, "O": 50, "Si": 16}, "structure": {"method": "A learned potential's quench, last relaxed in r²SCAN+rVV10 by our DFT code.", "cubic_cell_side_angstrom": 10.638, "positions_angstrom": {"Al": [[2.21, 8.31, 2.8], [3.38, 4.67, 6.64], [5.33, 1.1, 4.88], [0.69, 3.14, 1.81], [4.24, 2.55, 8.33], [8.88, 1.66, 3.08], [3.51, 8.18, 5.84], [9.46, 2.73, 6.49], [10.45, 5.84, 2.52], [3.02, 10.0, 0.91], [6.53, 4.46, 7.73], [8.18, 3.87, 1.14], [6.44, 8.79, 5.03], [7.37, 9.68, 7.91], [10.17, 10.5, 5.19], [1.61, 7.19, 10.6], [2.43, 4.25, 9.98], [7.91, 6.59, 3.6], [6.38, 1.24, 1.98], [9.54, 0.55, 8.32], [3.82, 3.02, 3.4], [10.1, 3.25, 9.63], [7.04, 1.98, 9.52]], "N": [[7.28, 5.8, 8.68], [7.51, 8.35, 3.61], [7.93, 0.14, 1.59], [6.82, 5.14, 4.13], [7.5, 8.64, 6.47], [6.29, 0.19, 3.61], [9.38, 6.47, 6.88], [5.76, 2.91, 4.63], [2.75, 4.96, 8.38], [10.3, 8.74, 5.64], [7.48, 2.75, 2.4]], "O": [[5.99, 3.0, 8.51], [1.36, 4.86, 2.54], [6.07, 7.44, 10.57], [8.19, 4.0, 7.17], [0.15, 6.71, 0.77], [3.83, 3.11, 10.09], [2.61, 10.18, 2.68], [3.21, 6.89, 2.69], [9.0, 0.06, 3.88], [0.98, 0.54, 4.53], [9.5, 5.75, 4.2], [2.94, 0.97, 0.38], [5.68, 9.34, 8.57], [2.06, 8.56, 0.95], [5.55, 0.19, 6.39], [3.99, 7.41, 9.12], [4.19, 0.85, 8.6], [10.56, 4.02, 6.03], [1.49, 7.37, 8.9], [8.53, 7.49, 10.29], [0.99, 3.34, 0.0], [9.79, 4.16, 1.86], [2.57, 5.7, 0.42], [3.4, 9.4, 7.09], [8.63, 2.73, 4.64], [8.41, 2.87, 10.31], [4.51, 9.43, 0.28], [10.22, 1.46, 1.86], [4.65, 1.96, 2.07], [8.88, 6.76, 2.11], [9.95, 0.49, 10.06], [3.2, 6.68, 6.69], [3.75, 4.55, 4.73], [3.88, 4.29, 2.17], [9.53, 0.88, 6.45], [7.27, 5.25, 0.7], [5.35, 5.0, 6.56], [3.56, 2.95, 6.85], [10.08, 2.29, 8.2], [2.22, 8.52, 4.68], [9.89, 4.9, 9.12], [7.69, 0.67, 8.55], [1.0, 6.32, 5.45], [4.92, 8.14, 4.94], [5.85, 1.49, 0.13], [0.58, 7.56, 3.2], [9.22, 9.31, 8.09], [3.6, 1.37, 4.39], [2.01, 2.31, 2.82], [9.95, 9.21, 1.21]], "Si": [[9.49, 7.69, 0.92], [0.76, 7.79, 4.83], [7.27, 6.42, 10.24], [7.67, 9.93, 3.11], [9.11, 8.21, 6.76], [4.58, 10.32, 7.6], [2.85, 5.48, 2.08], [5.4, 4.58, 4.97], [7.25, 3.45, 3.95], [2.23, 0.86, 3.63], [9.51, 0.15, 0.91], [2.8, 6.64, 8.28], [8.81, 5.39, 8.05], [5.02, 8.38, 9.84], [4.25, 1.89, 0.48], [10.24, 5.54, 5.68]]}}, "density": {"method": "The volume that VASP's r²SCAN+rVV10 gave after the learned potential's quench.", "known_error": "It was 4% from the measured density (root mean square) in 45 oxide glasses and dense films.", "g_per_cm3": 2.79}, "thermal_conductivity": {"method": "Calculated by the harmonic theory of Allen and Feldman, in r²SCAN+rVV10 without spin, by our plane-wave PAW DFT code. That relaxed the cell's atoms again at its volume, to 0.003 eV/Å, and found its force constants by perturbation theory, at 500 eV and Γ. They were interpolated to 4×4×4 wavevectors, with the long-ranged forces of the Born charges. A mode's diffusivity sums its couplings to the others by the heat flux, and we gave that sum's delta function a Gaussian's standard deviation of 1.6 meV, which is four spacings of the lower half of the modes. The modes have Bose–Einstein statistics, and the structure is frozen at every temperature. Anharmonicity, the long free paths of sound waves, any electrons' heat and a film's interfaces are left out.", "known_error": "It usually reads low, and it failed its check on films. For about 55 bulk oxide glasses at room temperature, it gave a median 0.8 of the measured value, and 0.65 to 1.1 for eight in ten. About a quarter of those were measured as diffusivities, which we multiplied by our own heat capacities. For 19 oxide and nitride films the median was 0.8 too, but that range was 0.5 to 1.6, and it predicted the changes between one laboratory's films no better than assuming none. In–Zn and In–Ga–Zn oxides read 0.45 to 0.75, and no oxide of Hf or Zr could be checked. Other temperatures are nearly unchecked, and the cold values can be much lower still, as Si₃N₄'s was at 100 K.", "at_300_k_w_per_m_k": 1.09, "along_x_y_and_z_at_300_k_w_per_m_k": [0.947, 1.21, 1.12], "by_temperature_w_per_m_k": {"100 K": 0.44, "150 K": 0.68, "200 K": 0.861, "250 K": 0.994, "300 K": 1.09, "400 K": 1.22, "500 K": 1.3, "600 K": 1.35}}, "dielectric_response": {"method": "Perturbation theory in r²SCAN+rVV10 by our DFT code, on a shifted 2×2×2 mesh, with the ions' part from the harmonic modes at Γ. One soft mode can dominate that part in a cell.", "known_error": "These weren't themselves checked against measurements. In 356 oxide cells both constants were a median 2% above those of a method in VASP, whose static constant erred by about 25% against measured oxides. That one was 1.6 to 1.8 times too high for five of nine films with much La or Zr, and only 0.4 to 0.6 of the four highest measured constants, those of Nb₂O₅, SrTa₂O₆, LaLuO₃ and a bismuth borate.", "electronic_dielectric_constant": 2.77, "static_dielectric_constant": 7.44, "mean_born_charges_e": {"Al": 2.74, "N": -2.09, "O": -1.78, "Si": 3.05}}, "run_times": ["r²SCAN+rVV10 relaxation, perturbation theory with a field and Allen–Feldman sums in our DFT code (100 atoms): 413 s on 16 vCPUs (AMD EPYC)."]}